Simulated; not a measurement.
{"film": "amorphous In–Zn oxide (In:Zn = 2:1)", "atoms_in_a_cell": {"In": 48, "Zn": 24, "O": 96}, "method": "Plane-wave PAW calculations in our DFT code, on periodic amorphous cells of about 72 metal atoms, which a learned potential quenched and r²SCAN relaxed. The other methods are single points there, and the nuclei are at rest. DD-PBE0 has 1/ε∞ of exact exchange, and HISS is a double range-separated hybrid. DD-RSH-CAM has Thomas and Fermi's range here, counting the d shells, which isn't fitted to ε(q) as the published method's is. In the gaps that share is 0.246 and that range 1.28 Å⁻¹, while for ε∞ DD-PBE0's share is 1.11 over r²SCAN's ε∞ of the cell. The structures are from the one k-point (¼, ¼, ¼), and the levels and masses from a 2×2×2 mesh that includes Γ. Permittivities are by perturbation theory, with the field on a shifted 2×2×2 mesh. The middle of the smooth cutoff is at 540 eV, or 510 in the hybrids and 570 in TASK, and the ageing's trials were at 330.", "film's_making": "The film is modelled by 8 cubic, periodic and stoichiometric cells of 168 atoms, with no surface and no hydrogen of their own. A learned potential cooled each from a melt, at 30 K/ps from 1,900 to 700 K, at no pressure. Most compositions were cooled more slowly, but those like this one then tend to crystallise. r²SCAN relaxed the cells to zero pressure, though a cube keeps a shear stress of about 1 GPa, and aged them: it put a vacancy (neutral, and +2) or a proton at each O, or a hydride beside each metal atom, relaxed, undid that and relaxed again, and kept any form that was over 0.04 eV lower with no O–O or metal–metal bond. A wider search can still find lower ones. A sputtered or ALD film isn't made so, and its structure may differ.", "definitions": "The gap is from the highest filled level to the lowest empty one. The former is a localised tail state, so it isn't a Tauc gap. An edge's zero is the electrostatic potential within 0.5 Å of the O nuclei, less the free atom's, as a mean. It depends on the PAW datasets, so only changes between films in one method mean anything. Those aren't band offsets, since the zero moves with O's neighbours, as a core level does. The mass is the mean of three at the conduction band's minimum, with no carriers. The ions' part is harmonic and at fixed strain, and one soft mode can raise it greatly, so a film's is its cells' median. A metal atom is bonded to each O within 2.65 Å for In, 2.4 for Ga and 2.5 for Zn. The number of atoms that a state is spread over is the inverse of the sum of their shares' squares. Bragg strength is the mean of the three largest |⟨exp(ik·r)⟩|², and crystal-like atoms are counted by Steinhardt's q₆, each for the more ordered of the cations and the anions. A cell that passed 0.35 or 25% was dropped.", "known_errors": "In one cell of InGaZnO₄, Γ alone gave gaps within 0.05 eV (1.1%) of this mesh's in r²SCAN, TASK, HSE06, PBE0, DD-RSH-CAM and G₀W₀, and finer meshes raised r²SCAN's ε∞ by 0.4%. G₀W₀'s gap there, at Γ, was 21% wider from HSE06 than from r²SCAN. Before any ageing, eight cells of InGaZnO₄ that were three times as large had mean gaps at Γ 11 ± 4% narrower in r²SCAN and 7 ± 2% in HSE06 than eight of this size (with standard errors). So the gap isn't converged in size, probably since a larger cell holds a deeper tail state. In r²SCAN those cells were 1.3 ± 0.8% denser, and their mean bonds 0.1 to 0.2% longer. For ten cells drawn at random across the films, r²SCAN in VASP (at 600 eV, with its own PAW datasets) gave gaps at Γ 1.2 to 2.7% narrower than our DFT code's, and pressures of 0.8 to 1.1 GPa, which our DFT code's stiffnesses turn into 0.8 to 1.2% more volume. With harder datasets, at 750 eV and Γ alone, one of them had −0.6 GPa.", "lab_check": "Against measured films, r²SCAN's densities of InGaZnO₄, In₂O₃ and Ga₂O₃ were 2.3% off and the peaks of six bond lengths 0.9% (root mean squares), within our bars of 5 and 2%. Ten measured gaps, of eight compositions from In:Ga:Zn 1:0:1 to Ga₂O₃, were compared with the nearest of ours. On average HSE06's were 21% too narrow, which misses our bar of 15%, r²SCAN's 56%, TASK's 25% and those of G₀W₀ on r²SCAN 6%, while HISS's were 8% too wide, DD-PBE0's 9% and DD-RSH-CAM's 34%. A measured gap is an extrapolated onset, which leaves out the tail states that set these. HSE06's changes with composition were off by 18% of the measured changes (0.14 eV), within our bar of 50%. With no bar set, for InGaZnO₄ and Ga₂O₃ the root of DD-PBE0's ε∞ was 3 to 5% under the refractive index at 620 to 980 nm, and that ε∞ with the ions' part was 1 and 10% over the static permittivity. The masses and edges weren't checked.", "cell": 6, "structure_in_r²SCAN": {"cube's_side_Å": 13.0123, "positions_Å": ["In 1.534 1.511 3.837", "In 4.425 4.445 3.550", "In 9.164 8.610 7.702", "In 6.574 5.835 6.038", "In 2.021 9.629 7.890", "In 12.224 1.610 10.678", "In 9.747 9.354 11.311", "In 11.560 6.683 9.491", "In 2.237 6.718 2.625", "In 12.054 11.431 2.982", "In 11.010 6.222 5.487", "In 8.002 5.946 3.098", "In 0.471 8.388 4.613", "In 8.832 6.428 12.797", "In 8.981 3.644 5.989", "In 3.312 6.431 5.875", "In 0.572 8.886 10.826", "In 12.185 12.004 8.799", "In 3.235 7.148 9.693", "In 2.687 11.435 3.843", "In 11.180 7.499 2.379", "In 12.957 4.101 2.187", "In 7.471 8.937 1.617", "In 1.543 0.785 7.395", "In 5.573 8.682 7.569", "In 4.638 4.346 10.849", "In 2.034 2.303 12.698", "In 4.219 9.384 0.854", "In 6.417 11.087 12.237", "In 2.877 6.116 12.883", "In 10.013 11.756 6.538", "In 1.148 4.770 10.534", "In 7.454 11.151 9.090", "In 6.047 7.918 11.125", "In 12.167 1.001 1.561", "In 0.104 11.533 5.786", "In 2.908 12.359 0.642", "In 4.560 1.073 9.037", "In 9.206 2.780 0.919", "In 12.733 11.565 12.482", "In 7.445 0.788 6.535", "In 4.573 1.344 2.566", "In 9.821 12.825 11.795", "In 9.706 9.492 4.098", "In 12.079 3.540 7.868", "In 4.908 2.301 5.975", "In 7.800 5.991 9.104", "In 4.155 10.901 9.990", "Zn 7.116 0.572 10.857", "Zn 7.326 0.103 1.194", "Zn 1.623 12.622 10.383", "Zn 7.293 2.782 3.353", "Zn 4.840 11.520 6.495", "Zn 9.514 1.305 8.958", "Zn 4.563 8.719 4.258", "Zn 5.783 4.868 0.970", "Zn 12.439 6.080 12.882", "Zn 0.901 6.531 7.530", "Zn 11.847 1.540 5.371", "Zn 10.456 3.738 3.439", "Zn 7.574 3.522 11.361", "Zn 12.064 8.954 7.551", "Zn 10.435 4.300 10.812", "Zn 0.954 4.638 5.222", "Zn 5.185 1.815 12.407", "Zn 3.252 4.002 7.738", "Zn 7.253 3.130 8.554", "Zn 7.480 10.847 5.455", "Zn 9.707 10.989 1.184", "Zn 9.393 0.541 3.621", "Zn 1.231 9.297 1.407", "Zn 5.941 11.061 3.232", "O 1.607 0.117 12.226", "O 8.854 8.567 13.000", "O 11.454 8.289 10.841", "O 10.621 10.978 12.396", "O 3.679 2.431 4.205", "O 5.656 12.654 2.292", "O 5.462 9.155 2.562", "O 11.244 8.051 4.455", "O 1.813 12.956 5.394", "O 7.430 7.418 7.502", "O 4.490 6.495 11.552", "O 3.104 4.959 9.427", "O 0.457 3.291 4.040", "O 5.482 0.171 5.876", "O 0.450 0.736 9.235", "O 8.007 2.056 10.096", "O 6.547 4.477 9.903", "O 0.200 11.130 10.460", "O 5.987 9.950 10.361", "O 10.446 12.647 2.161", "O 7.811 6.907 11.001", "O 10.827 9.771 2.266", "O 7.204 6.229 1.132", "O 0.213 12.110 1.400", "O 8.566 12.597 5.159", "O 10.146 2.222 4.613", "O 10.745 0.147 9.919", "O 0.798 10.552 3.970", "O 7.704 10.245 3.638", "O 0.520 9.424 6.386", "O 4.440 10.687 4.670", "O 12.601 0.575 3.735", "O 12.127 5.320 11.207", "O 0.496 9.633 12.741", "O 1.985 5.008 6.769", "O 3.131 12.572 9.275", "O 10.837 7.410 7.437", "O 11.750 0.602 12.464", "O 8.861 2.147 7.394", "O 8.901 7.828 2.836", "O 0.690 2.873 11.231", "O 8.177 1.395 2.343", "O 4.151 11.047 12.384", "O 2.698 7.989 4.345", "O 3.260 2.039 7.518", "O 5.978 1.953 7.787", "O 2.745 7.933 0.943", "O 3.718 1.392 0.588", "O 9.138 4.275 12.308", "O 8.706 1.243 12.696", "O 9.059 9.802 6.061", "O 2.614 9.319 9.973", "O 4.325 2.244 10.694", "O 11.191 11.017 4.851", "O 7.766 11.097 0.939", "O 6.047 9.011 12.939", "O 2.608 5.310 4.102", "O 0.160 6.497 5.648", "O 0.181 2.288 6.668", "O 5.639 3.183 2.353", "O 11.191 2.897 1.674", "O 10.782 6.497 0.650", "O 3.996 5.508 1.668", "O 13.009 5.206 8.723", "O 1.053 11.596 7.700", "O 8.871 5.634 5.036", "O 10.945 4.359 6.395", "O 4.690 4.597 6.235", "O 11.515 5.381 3.324", "O 6.203 0.188 12.535", "O 0.269 8.066 8.833", "O 7.032 2.619 5.236", "O 5.853 12.516 9.633", "O 2.791 4.210 12.086", "O 8.561 12.526 7.951", "O 8.678 4.036 2.559", "O 2.759 0.168 2.726", "O 4.039 10.262 7.756", "O 5.149 7.579 5.810", "O 6.583 10.494 7.131", "O 7.654 4.681 7.386", "O 2.756 10.573 1.827", "O 8.678 9.430 9.508", "O 11.011 2.885 9.553", "O 5.963 3.638 12.498", "O 0.921 5.599 1.065", "O 6.149 5.598 4.009", "O 0.371 7.940 2.556", "O 8.140 11.761 11.050", "O 2.695 7.567 7.612", "O 1.623 6.830 11.161", "O 5.239 7.473 9.188", "O 9.802 5.591 9.506", "O 11.002 10.476 7.997", "O 0.923 2.304 1.494", "O 11.752 12.950 6.751"], "greatest_shear_stress_from_being_held_cubic_GPa": 1.7}, "network_in_r²SCAN": {"percent_of_atoms_by_their_number_of_bonds": {"In": {"4": 4, "5": 38, "6": 58}, "Zn": {"3": 4, "4": 79, "5": 17}, "O": {"3": 21, "4": 78, "5": 1}}, "bonds'_quartiles_Å": {"In–O": [2.118, 2.173, 2.237], "Zn–O": [1.944, 1.984, 2.045]}, "percent_of_linked_polyhedra_that_share": {"a corner": 74, "an edge": 25, "a face": 1}, "radius_of_a_cell's_widest_void_to_the_nuclei_Å": 2.5, "Bragg_strength": 0.18, "percent_of_crystal-like_atoms": 2, "mean_Bader_charges_e": {"In": 1.92, "Zn": 1.29, "O": -1.28}}, "edge_states_in_HSE06": {"highest_filled": {"atoms_that_it_is_spread_over": 11, "percent_on": {"In": 2, "Zn": 13, "O": 84}}, "lowest_empty": {"atoms_that_it_is_spread_over": 155, "percent_on": {"In": 37, "Zn": 13, "O": 50}}}, "warnings_on_these_values": ["permittivities: soft_polar_mode"], "values": {"gap, in eV": {"r²SCAN": 0.78, "TASK": 1.63, "HSE06": 1.84, "HISS": 2.74, "DD-PBE0": 2.49, "DD-RSH-CAM": 3.32, "G₀W₀ on r²SCAN": 2.11}, "valence edge against a reference at the O atoms, in eV": {"r²SCAN": -10.12, "TASK": -10.63, "HSE06": -10.94, "HISS": -11.97, "DD-PBE0": -11.32, "DD-RSH-CAM": -12.19}, "conduction edge against a reference at the O atoms, in eV": {"r²SCAN": -9.34, "TASK": -8.99, "HSE06": -9.1, "HISS": -9.23, "DD-PBE0": -8.84, "DD-RSH-CAM": -8.88}, "electron's effective mass, in m₀": {"r²SCAN": 0.189, "TASK": 0.242, "HSE06": 0.219}, "optical permittivity ε∞": {"r²SCAN": 4.55, "DD-PBE0": 4.08}, "ions' part of the static permittivity": {"r²SCAN": 10.1}, "density, in g/cm³": {"r²SCAN": 6.49}, "mean In–O bond, in Å": {"r²SCAN": 2.184}, "mean Zn–O bond, in Å": {"r²SCAN": 2.002}, "mean number of bonds of In": {"r²SCAN": 5.54}, "mean number of bonds of Zn": {"r²SCAN": 4.12}, "mean number of bonds of O": {"r²SCAN": 3.8}}, "ageing_in_r²SCAN": {"trials": 363, "of_which_lowered_the_cell": 3, "lower_forms_taken": 1, "each_cell's_fall_in_energy_eV": [0.14], "like_trials_afterwards_at_random_sites": 24, "falls_of_over_0.04_eV_in_those": []}, "note_on_the_runs": "A run of the ageing, or of its test, holds dozens to hundreds of relaxations, of which only the longest gives the steps and atoms below. A figure in a warning there is one run's.", "run_times": ["anneals by molecular dynamics, and relaxations with a learned potential, and not DFT, 3 runs (168 atoms): 133 to 967 s each on one shared H100.", "r²SCAN relaxation of the atoms and the volume, in our DFT code, 2 runs (168 atoms): 12 s each on one H200.", "r²SCAN relaxations that age the cell, in our DFT code, 2 runs (167 to 169 atoms): 85 to 1,223 s each on one H200.", "permittivities by perturbation theory, in r²SCAN and then DD-PBE0, in our DFT code (168 atoms): 167 s on one H200.", "single points in r²SCAN, TASK, HSE06, HISS, DD-PBE0, DD-RSH-CAM, with the search for lower states, in our DFT code (168 atoms): 188 s on one H200.", "G₀W₀ on r²SCAN, in our DFT code (168 atoms): 45 s on one H200.", "effective masses by perturbation theory, in r²SCAN, TASK and HSE06, in our DFT code (168 atoms): 25 s on one H200.", "r²SCAN relaxations that test the cell's ageing, in our DFT code (167 atoms): 96 s on one H200."]}